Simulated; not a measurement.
{"material": "amorphous Hf₈₅Si₁₀Ta₅ oxide", "nominal_atomic_percent": {"Hf": 28.1, "O": 66.94, "Si": 3.31, "Ta": 1.65}, "how_its_cells_were_made": "The learned potential PET-MAD-S 1.6 cooled 6 melts of about 100 atoms (starting temperature 4100 to 4400 K) at 91 to 97 K/ps, with its pressure corrected to DFT's, to 45% of their starting temperature, and then to 300 K in a few ps. VASP, in r²SCAN+rVV10 without spin, then relaxed each glass's atoms and volume at 0 K. Springs kept the hot anions from pairing. So fast a quench leaves more disorder than a real glass has, and the composition may really crystallise or unmix.", "cell": "Number 3 of 6. One cell's values scatter about the glass's.", "atoms_in_the_cell": {"Hf": 28, "O": 67, "Si": 3, "Ta": 2}, "structure": {"method": "A learned potential's quench, last relaxed in r²SCAN+rVV10 by our DFT code.", "cubic_cell_side_angstrom": 10.653, "positions_angstrom": {"Hf": [[10.15, 8.17, 8.52], [7.39, 6.68, 3.86], [3.84, 2.42, 3.24], [9.48, 6.01, 6.19], [9.32, 3.94, 2.05], [5.77, 10.34, 3.24], [5.4, 10.38, 9.54], [0.55, 1.06, 1.73], [10.28, 8.97, 4.16], [1.64, 4.68, 1.03], [2.0, 9.15, 0.55], [7.86, 2.18, 3.94], [1.5, 6.01, 3.87], [9.22, 4.37, 9.44], [7.12, 6.9, 9.26], [3.01, 9.26, 7.81], [3.01, 3.03, 6.79], [2.65, 10.29, 4.13], [8.26, 1.18, 9.07], [6.82, 4.12, 6.95], [10.53, 0.32, 6.8], [0.37, 3.01, 4.49], [5.55, 1.17, 6.17], [5.18, 7.78, 1.48], [6.66, 3.33, 0.33], [3.98, 5.75, 9.01], [7.41, 9.25, 6.83], [9.76, 6.99, 0.97]], "O": [[5.73, 9.72, 1.12], [10.16, 1.39, 8.62], [3.28, 7.98, 1.42], [1.35, 9.87, 2.42], [10.25, 5.03, 0.53], [7.26, 2.42, 5.86], [0.2, 7.02, 7.17], [3.68, 6.47, 4.7], [3.91, 0.43, 2.7], [7.39, 5.42, 5.44], [0.9, 10.36, 5.12], [7.36, 0.1, 10.4], [4.85, 4.01, 4.17], [5.78, 1.62, 3.98], [4.44, 0.06, 7.68], [5.23, 1.66, 10.09], [2.52, 5.72, 10.34], [6.88, 0.5, 7.73], [3.05, 5.23, 2.65], [8.58, 5.92, 2.37], [9.04, 9.91, 8.13], [8.7, 2.78, 0.12], [3.4, 8.95, 5.8], [0.62, 4.25, 2.84], [9.8, 1.94, 2.92], [6.0, 5.62, 8.11], [6.36, 8.75, 8.58], [4.36, 8.8, 3.63], [9.49, 8.65, 2.31], [0.85, 6.6, 2.03], [0.42, 8.21, 10.41], [2.91, 3.02, 1.33], [9.07, 7.39, 4.7], [3.0, 2.59, 9.52], [7.48, 5.11, 10.48], [5.55, 6.19, 2.83], [7.69, 0.32, 2.82], [3.52, 9.61, 9.85], [0.6, 2.74, 0.61], [3.63, 1.13, 5.25], [1.74, 1.63, 3.39], [2.34, 3.53, 4.99], [3.03, 4.73, 7.63], [7.42, 3.03, 8.75], [5.96, 7.65, 5.47], [9.05, 3.83, 4.14], [1.47, 0.46, 10.61], [0.34, 5.1, 5.24], [1.2, 7.86, 4.41], [6.33, 10.15, 5.28], [1.03, 9.52, 7.91], [1.69, 1.61, 7.48], [4.85, 4.17, 10.29], [5.02, 2.98, 6.97], [8.29, 7.49, 7.44], [3.54, 7.47, 8.13], [8.0, 8.1, 0.26], [10.01, 1.92, 5.79], [0.47, 3.81, 8.98], [9.6, 0.09, 0.88], [9.29, 6.53, 9.52], [8.78, 4.66, 7.49], [6.9, 8.45, 2.82], [7.41, 3.29, 2.29], [5.39, 6.96, 10.38], [9.13, 9.82, 5.65], [5.14, 2.62, 1.57]], "Si": [[4.44, 7.94, 5.04], [4.36, 5.39, 3.6], [4.1, 2.76, 0.14]], "Ta": [[8.08, 9.74, 1.32], [1.17, 2.11, 9.4]]}}, "density": {"method": "The volume that VASP's r²SCAN+rVV10 gave after the learned potential's quench.", "known_error": "It was 4% from the measured density (root mean square) in 45 oxide glasses and dense films.", "g_per_cm3": 8.95}, "thermal_conductivity": {"method": "Calculated by the harmonic theory of Allen and Feldman, in r²SCAN+rVV10 without spin, by our plane-wave PAW DFT code. That relaxed the cell's atoms again at its volume, to 0.003 eV/Å, and found its force constants by perturbation theory, at 500 eV and Γ. They were interpolated to 4×4×4 wavevectors, with the long-ranged forces of the Born charges. A mode's diffusivity sums its couplings to the others by the heat flux, and we gave that sum's delta function a Gaussian's standard deviation of 1.2 meV, which is four spacings of the lower half of the modes. The modes have Bose–Einstein statistics, and the structure is frozen at every temperature. Anharmonicity, the long free paths of sound waves, any electrons' heat and a film's interfaces are left out.", "known_error": "It usually reads low, and it failed its check on films. For about 55 bulk oxide glasses at room temperature, it gave a median 0.8 of the measured value, and 0.65 to 1.1 for eight in ten. About a quarter of those were measured as diffusivities, which we multiplied by our own heat capacities. For 19 oxide and nitride films the median was 0.8 too, but that range was 0.5 to 1.6, and it predicted the changes between one laboratory's films no better than assuming none. In–Zn and In–Ga–Zn oxides read 0.45 to 0.75, and no oxide of Hf or Zr could be checked. Other temperatures are nearly unchecked, and the cold values can be much lower still, as Si₃N₄'s was at 100 K.", "cautions": ["Some of these results are doubtful; see the notes after them."], "at_300_k_w_per_m_k": 0.836, "along_x_y_and_z_at_300_k_w_per_m_k": [0.866, 0.827, 0.815], "by_temperature_w_per_m_k": {"100 K": 0.424, "150 K": 0.573, "200 K": 0.688, "250 K": 0.774, "300 K": 0.836, "400 K": 0.916, "500 K": 0.961, "600 K": 0.988}, "notes_on_the_results": {"cautions": ["In this cell, some interpolated modes away from Γ are imaginary, and are left out."]}}, "dielectric_response": {"method": "Perturbation theory in r²SCAN+rVV10 by our DFT code, on a shifted 2×2×2 mesh, with the ions' part from the harmonic modes at Γ. One soft mode can dominate that part in a cell.", "known_error": "These weren't themselves checked against measurements. In 356 oxide cells both constants were a median 2% above those of a method in VASP, whose static constant erred by about 25% against measured oxides. That one was 1.6 to 1.8 times too high for five of nine films with much La or Zr, and only 0.4 to 0.6 of the four highest measured constants, those of Nb₂O₅, SrTa₂O₆, LaLuO₃ and a bismuth borate.", "electronic_dielectric_constant": 4.3, "static_dielectric_constant": 23.6, "mean_born_charges_e": {"Hf": 4.99, "O": -2.43, "Si": 3.58, "Ta": 6.11}}, "run_times": ["r²SCAN+rVV10 relaxation, perturbation theory with a field and Allen–Feldman sums in our DFT code (100 atoms): 892 s on 16 vCPUs (AMD EPYC)."]}